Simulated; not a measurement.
{"title": "A matched pair for the selective deposition of Ru: RuCp₂, with no inhibitor, on Mo(110) and on SiO₂", "precursor": "RuCp₂ [bis(cyclopentadienyl)ruthenium]", "co-reactant": "H₂ [hydrogen]", "series": ["Selective deposition: RuCp₂ [bis(cyclopentadienyl)ruthenium], with no inhibitor, on two surfaces. The first is each member in turn, and the second is amorphous SiO₂ with 4.1 OH per nm²", "Selective deposition: each precursor, with no inhibitor, on two surfaces. The first is bare Mo(110), and the second is amorphous SiO₂ with 4.1 OH per nm²"], "method": "Plane-wave PAW DFT, on periodic slabs. Learned potentials quenched any glass and proposed the poses and paths, and r²SCAN+rVV10 refined the lowest, so it gives the structures, bond lengths and charges. The other functionals' energies are single points on those structures, with hybrids only where the slab has a gap. A lower pose or path may exist, and only a few sorts of first reaction were searched.", "known_errors": "Such calculations failed our test of whether they predict a measured selectivity. A kinetic rule, which we fixed beforehand, turned their energies into a call of growth on one surface, on the other, or with no selectivity. It was right for 22 of 50 published cases (44%), where always saying “no selectivity” is right for 25. Of the 25 selective cases it got 6 and had 3 backwards, and it called 9 of the other 25 selective. Where all the functionals agreed it was right for 19 of 38. On 24 further cases it got 11, as does that same guess. This tests the slabs, the energies and that rule together, and says nothing of any one energy's accuracy. The simpler comparisons of rates that are given here weren't tested themselves, and neither they nor the methods' agreement should be read as a forecast of whether or where a film grows. Each surface is one small, ideal patch, which is taken to stay as it is. A rate is that of the most reactive site that was found, however scarce, so a face with few such sites can seem as reactive as one with many. Steps, grain boundaries, dirt, later reactions, the precursor's decomposition in the gas and the growth of nuclei are left out, so a ratio of first steps' rates isn't a film's selectivity. This method's transition states missed our check against measurements: r²SCAN+rVV10 put 18 of 19, mostly of small molecules on silicon and metals, lower against the gas than experiments do, and was off by 0.38 eV on average (76% of their mean size, or 3.7 decades in a rate at 250 °C), and rev-vdW-DF2 by 0.30 eV (59%). A second check judged r²SCAN+rVV10's mean errors by pass marks that we fixed beforehand. Its measurements are mostly of small molecules, and its desorptions mostly of weakly bound ones, near 200 K. The 55 free-energy barriers to desorption from metals were 22% off, mostly too high, which passes, but is no better than guessing one value for all (rev-vdW-DF2 was 30% off, mostly too low, and misses). Without Au and Ag r²SCAN+rVV10's error is 32%, which would miss. The 31 on bare oxides and graphite were 18% off, which passes (rev-vdW-DF2 was 29% off, and misses). The 20 prefactors of desorption were 1.5 decades off, mostly too high, which only just passes, but is no better than guessing one value for all. The 16 free-energy barriers to a first reaction on metals were 26% off, mostly too low, which misses (rev-vdW-DF2 was 26% off, mostly too low, and misses). The 14 free-energy barriers to a layer's decomposition on metals were 51% off, mostly too high, which misses, and is no better than guessing one value for all (rev-vdW-DF2 was 50% off, and misses). The worst was four times too high, in a perfect layer that left its fragments no free site, and 3 more layers gave no value. The 10 chances that a precursor reacts at a collision were 4.2 decades off, too high in 8, which misses, and is no better than guessing one value for all (rev-vdW-DF2 was 4.0 decades off, too high in 8, and misses). About half of those references are our estimates from the dose that saturates a face, whereas the calculation is for its best site. The 12 chances that H₂ or CH₄ reacts at a collision with a metal were 1.6 decades off, too high in 12, which passes (rev-vdW-DF2 was 1.0 decades off, too high in 10, and passes). The 43 full layers' densities were 27% off, which misses. On metals the outcome was right for 42 of 43 molecules that react on heating, and 18 of 27 that leave whole, which misses. Another 5 of its slowest cases hadn't ended. No rate was checked for a precursor of Mo, Ru or Hf, on a native oxide, or for any precursor on a layer. The SiO₂ slab isn't in its lowest form. The values here count from the slab as it was prepared, unless they say otherwise.", "definitions": "Energies are electronic ones, in eV, with no zero-point term. A binding energy, a top and a reaction energy count from the surface and the molecule apart, and are negative where they lie lower. A reaction's top is its highest saddle, or what stands in for one, and its products may lie higher still. Its barrier is that top above the whole molecule's bound state, as it's given. No barrier was searched between that state and the gas or a path's start, so the desorption barrier is taken as the binding's size. A reaction's values are those of the site where its path was followed, and its product may lie lower at another. A table of the fastest reaction's rates takes each method's own fastest at each temperature. A star marks what is bound to the surface, and ·H a molecule or ligand that has taken up a hydrogen.", "rates": {"about": "Rates are by transition-state theory, from each named method's energies on r²SCAN+rVV10's structures, with a value for each temperature. The spread is the range of the methods' logarithms. rev-vdW-DF2 and optB88-vdW are close kin, so their agreement shows little. Gases are ideal, with their translation, rigid rotation, symmetry number and spin. Calculated vibrations are r²SCAN+rVV10's harmonic ones, of the whole molecule and of the surface's light atoms that it engages. A small imaginary one counts as real, and any under 50 cm⁻¹ is raised to that. Estimated vibrations come from a rule of ours, which turns a gas's rigid motions into soft vibrations and is fitted to calculated ones, so their prefactors are only typical ones. On 919 calculated states, most of them outside that fit, it misses the free energy's thermal part by 12% on average (about 13-fold in a rate at 280 °C), and by far more with bulky ligands, so it's shifted to match a like calculated state where there is one. Every site is taken to cover 0.2 nm², to match the calculated one, to ignore its neighbours and to trap each molecule that strikes it while it's empty. Desorption follows from that by detailed balance. “At once” marks a constant over kT/h, about 10¹³ s⁻¹, where this theory fails and no spread is given. A reaction's rate is how fast an unreacted site is converted for good, if that were its only reaction. A product can fall back until its by-product leaves, or until a further step uses it up, which is assumed to take a second. Only the time that a site spends unreacted is counted, so a rate can exceed that step's. An H atom that splits off an arriving molecule on a metal is assumed not to return. The rate includes the wait for a molecule, so it can't exceed the collisions, and methods that all reach that limit may still differ on the barrier. Tunnelling, other conformers and a weakly bound molecule's free gliding are left out, so the spread isn't the whole error. These are single steps on an ideal face, and not rates of growth.", "celsius": [150, 250, 350], "pressures_Pa": {"precursor": 10, "co-reactant": 100}}, "surfaces": {"Mo(110)": {"is": "bare Mo(110)", "work_function_eV": {"r²SCAN+rVV10": 4.74}}, "SiO₂": {"is": "amorphous SiO₂ with 4.1 OH per nm²", "note": "This is one patch of 1.5 nm² of one glass, whose sites differ from each other and from other patches'. It has strained small rings, and hollows about 5 Å deep.", "slab's_band_edges_from_the_vacuum_eV": {"r²SCAN+rVV10": {"highest_filled": -8.15, "lowest_empty": -1.93}, "HSE06-D3(BJ)": {"highest_filled": -9.09, "lowest_empty": -1.75}}}}, "precursor_on_the_clean_surfaces": {"Mo(110)": {"cell": "1.12 nm², 64 atoms before the gas, 3×3 k-points and 510 eV", "doubts": ["Some of these results are doubtful; see the notes after them."], "whole_molecule": {"shortest_distances_Å": {"its Ru to the face's Mo": 2.43, "its C to the face's Mo": 2.3}, "its_most_stretched_bond": "Ru–C, by 67%", "bader_charge_of_the_bound_molecule_e": -1.82, "binding_energy_eV": {"r²SCAN+rVV10": -3.9, "rev-vdW-DF2": -3.6, "optB88-vdW": -3.51, "spread": "0.39 eV (10%)"}, "vibrations": "calculated", "desorption": {"log10_prefactor_per_second_at_250_C": 17.2, "log10_rate_constant_per_second": {"r²SCAN+rVV10": [-30.5, -21.3, -15.1], "rev-vdW-DF2": [-26.9, -18.5, -12.8], "optB88-vdW": [-25.8, -17.6, -12.0], "spread": [4.7, 3.7, 3.1]}}}, "fastest_reaction_by_r²SCAN+rVV10_at_250_C": {"equation": "RuCp₂ → C₁₀H₉Ru* + H*, by C–H scission", "doubts": ["Some of these results are doubtful; see the notes after them."], "sort": "scission of one of its C–H bonds", "lengths_at_its_top_Å": {"C–H, parting": 1.46}, "bader_charge_of_the_gas's_atoms_at_its_end_e": -2.48, "reaction_energy_eV": {"r²SCAN+rVV10": -4.34, "rev-vdW-DF2": -3.92, "optB88-vdW": -3.71, "spread": "0.63 eV (15%)"}, "vibrations": "calculated", "log10_prefactor_per_second_at_250_C": 12.4, "notes_on_the_results": {"doubts": ["On its path the molecule comes near its periodic image, so the values include that contact."]}}, "log10_rate_of_the_fastest_reaction_per_site_per_second": {"r²SCAN+rVV10": [4.2, 4.2, 4.1], "rev-vdW-DF2": [4.2, 4.2, 4.1], "optB88-vdW": [3.9, 4.2, 4.1], "spread": [0.3, 0.0, 0.0]}, "other_reactions": [{"equation": "RuCp₂ → Ru(C₅H₅)* + C₅H₅*", "doubts": ["Some of these results are doubtful; see the notes after them."], "r²SCAN+rVV10": {"reaction_energy_eV": -4.48}, "notes_on_the_results": {"doubts": ["One of its bonds parts where no saddle was located, so its saddle is that of another stage.", "On its path the molecule comes near its periodic image, so the values include that contact."]}}], "notes_on_the_results": {"doubts": ["The bound molecule comes within 2.2 Å of its periodic image, so its energy includes that contact.", "The bound molecule has a bond far longer than in the gas (Ru–C, by 67%), so it's only loosely called whole. Its binding, and the barriers that count from it, are those of a molecule that has already opened or partly come apart."]}}}, "co_reactant_on_the_clean_surface": {"Mo(110)": {"cell": "1.12 nm², 64 atoms before the gas, 3×3 k-points and 510 eV", "whole_molecule": {"shortest_distances_Å": {"its H to the face's Mo": 1.88}, "its_most_stretched_bond": "H–H, by 17%", "bader_charge_of_the_bound_molecule_e": -0.17, "binding_energy_eV": {"r²SCAN+rVV10": -0.5, "rev-vdW-DF2": -0.4, "optB88-vdW": -0.35, "spread": "0.15 eV (30%)"}, "vibrations": "calculated", "desorption": {"log10_prefactor_per_second_at_250_C": 14.5, "log10_rate_constant_per_second": {"r²SCAN+rVV10": [9.2, 10.2, 10.9], "rev-vdW-DF2": [10.3, 11.1, 11.7], "optB88-vdW": [10.9, 11.6, 12.1], "spread": [1.7, 1.4, 1.2]}}}, "fastest_reaction_by_r²SCAN+rVV10_at_250_C": {"equation": "H₂ → H* + H*", "sort": "scission of its H–H bond", "lengths_at_its_top_Å": {"H–H, parting": 1.06}, "bader_charge_of_the_gas's_atoms_at_its_end_e": -0.98, "barrier_eV": {"r²SCAN+rVV10": 0.05, "rev-vdW-DF2": 0.07, "optB88-vdW": 0.08, "spread": "0.03 eV"}, "top_eV": {"r²SCAN+rVV10": -0.45, "rev-vdW-DF2": -0.34, "optB88-vdW": -0.27, "spread": "0.18 eV (40%)"}, "reaction_energy_eV": {"r²SCAN+rVV10": -1.62, "rev-vdW-DF2": -1.41, "optB88-vdW": -1.33, "spread": "0.29 eV (18%)"}, "vibrations": "calculated"}, "log10_rate_of_the_fastest_reaction_per_site_per_second": {"r²SCAN+rVV10": [6.3, 6.2, 6.2], "rev-vdW-DF2": [6.3, 6.2, 6.1], "optB88-vdW": [6.2, 6.2, 6.1], "spread": [0.1, 0.0, 0.1]}}}, "co_reactant_on_what_the_precursor_leaves_at_250_C": {"SiO₂": {"the_fragment": "It's the product of O–H* + RuCp₂ → O–Ru(C₅H₅)* + CpH. The fragment is taken as given. An atom that is called the face's may be the fragment's.", "cell": "1.45 nm², 111 atoms before the gas, 1×1 k-points and 540 eV", "whole_molecule": {"shortest_distances_Å": {"its H to the face's Ru": 1.76}, "its_most_stretched_bond": "H–H, by 13%", "bader_charge_of_the_bound_molecule_e": -0.02, "binding_energy_eV": {"r²SCAN+rVV10": -0.39, "rev-vdW-DF2": -0.32, "optB88-vdW": -0.32, "HSE06-D3(BJ)": -0.38, "ωB97M-V": -0.4, "spread": "0.08 eV (21%)"}, "vibrations": "calculated", "desorption": {"log10_prefactor_per_second_at_250_C": 15.2, "log10_rate_constant_per_second": {"r²SCAN+rVV10": [11.8, 12.4, 12.9], "rev-vdW-DF2": [12.6, "at once", "at once"], "optB88-vdW": [12.6, "at once", "at once"], "HSE06-D3(BJ)": [11.9, 12.5, 13.0], "ωB97M-V": [11.7, 12.3, 12.8], "spread": [0.9, null, null]}}}, "fastest_reaction_by_r²SCAN+rVV10_at_250_C": {"equation": "Ru(C₅H₅)* + H₂ → RuH* + CpH", "doubts": ["Some of these results are doubtful; see the notes after them."], "sort": "transfer of its hydrogen to the fragment's C₅H₅", "lengths_at_its_top_Å": {"H–H, parting": 3.1, "H–C, forming": 1.1, "Ru–H, forming": 1.58}, "barrier_eV": {"r²SCAN+rVV10": 1.33, "rev-vdW-DF2": 1.29, "optB88-vdW": 1.24, "HSE06-D3(BJ)": 1.42, "ωB97M-V": 1.52, "spread": "0.28 eV (21%)"}, "top_eV": {"r²SCAN+rVV10": 0.94, "rev-vdW-DF2": 0.97, "optB88-vdW": 0.92, "HSE06-D3(BJ)": 1.04, "ωB97M-V": 1.13, "spread": "0.21 eV (22%)"}, "reaction_energy_with_the_by_product_in_the_gas_eV": {"r²SCAN+rVV10": 4.0, "rev-vdW-DF2": 4.14, "optB88-vdW": 4.1, "HSE06-D3(BJ)": 3.87, "ωB97M-V": 3.74, "spread": "0.40 eV (10%)"}, "the_same_with_the_product_settled_to_a_lower_form_which_the_rates_do_not_use_eV": {"r²SCAN+rVV10": 2.6, "rev-vdW-DF2": 2.95, "optB88-vdW": 2.92, "HSE06-D3(BJ)": 2.49, "ωB97M-V": 2.49, "spread": "0.46 eV (18%)"}, "desorption_barrier_of_the_by_product_eV": {"r²SCAN+rVV10": 4.0, "rev-vdW-DF2": 4.05, "optB88-vdW": 4.04, "HSE06-D3(BJ)": 3.75, "ωB97M-V": 3.51, "spread": "0.54 eV (14%)"}, "vibrations": "calculated", "log10_prefactor_per_second_at_250_C": 12.4, "notes_on_the_results": {"doubts": ["By r²SCAN+rVV10 at 250 °C its product mostly falls back, so its rate rests on the assumed further step, and would be higher if that is quicker.", "Another proposed path, which might be lower, came to nothing in DFT."]}}, "log10_rate_of_the_fastest_reaction_per_site_per_second": {"r²SCAN+rVV10": [-12.3, -11.9, -11.7], "rev-vdW-DF2": [-13.2, -12.7, -12.3], "optB88-vdW": [-12.9, -12.4, -12.1], "HSE06-D3(BJ)": [-13.6, -12.9, -12.5], "ωB97M-V": [-15.0, -14.1, -13.5], "spread": [2.7, 2.2, 1.8]}, "other_reactions": [{"equation": "Ru(C₅H₅)* + H₂ → RuH(C₅H₅)* + H*, with that H on an atom that held the fragment", "r²SCAN+rVV10": {"top_eV": 0.51, "reaction_energy_eV": 0.4}, "notes_on_the_results": {"doubts": ["At 250 °C its product mostly falls back."]}}]}}, "comparison": {"about": "These are calculated steps on ideal slabs, and no forecast of whether or where a film grows, even where the methods agree. A rule that we built on such steps called 22 of 50 published cases of selective deposition rightly (44%), where always saying “no selectivity” gets 25. What follows comes from the same states as the rates above. The precursor's uptake is how often an empty site gains it for at least a second. Where the bound molecule stays that long, every collision is assumed to count, less any that a calculated saddle before that state turns back. Otherwise it's the collisions times the chance of its likeliest reaction that leaves its central atom there. It has a range where a product can fall back or carry that atom off, or where the whole molecule, if it ignored its neighbours, would fill most sites but leaves within a second, as the further step that uses that state up takes a second or no time. Where r²SCAN+rVV10 has a by-product leave within that second, its calculated exit is the further step, and gives no range.", "log10_of_the_precursor's_uptake_on_Mo(110)_over_that_on_SiO₂": {"r²SCAN+rVV10": ["12.3 to 17.2", 14.6, 12.2], "rev-vdW-DF2": ["13.1 to 17.4", 14.6, 12.2], "optB88-vdW": ["8.4 to 13.1", 11.6, 9.7], "spread": [4.7, 3.0, 2.5]}, "at_250_C": "By r²SCAN+rVV10, on Mo(110) the precursor binds by 3.9 eV and stays, and is assumed to be taken up at every collision, which is an upper limit, as any barrier on its way in is left out. On Mo(110) its bound state already has a bond far longer than in the gas, and so is partly reacted. On SiO₂ the precursor is taken up by reacting (O–H* + RuCp₂ → O–Ru(C₅H₅)* + CpH), at under 10^-10 s⁻¹. Its calculated uptake is at least tenfold faster on Mo(110) by all 3 methods."}, "run_times": {"about": "Measured hours of all the calculations that this pair draws on, most of which other records share. A card is a GPU.", "programs": ["dft", "dft", "PET-MAD-S 1.6.0", "simple-dftd3 1.7"], "r²SCAN+rVV10": {"core_hours": 443.0}, "rev-vdW-DF2": {"core_hours": 26.92}, "optB88-vdW": {"core_hours": 27.97}, "HSE06-D3(BJ)": {"core_hours": 29.04, "card_hours": 0.06}, "ωB97M-V": {"core_hours": 95.82, "card_hours": 0.15}, "searches, and other runs": {"core_hours": 154.88, "card_hours": 0.12}}}